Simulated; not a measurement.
{"formula": "NaTiCl2F2", "space_group": "C2/c", "property": "relaxed structure and formation energy", "method": {"name": "r²SCAN+U (U = 1.4 eV on Ti)", "program": "dft", "known_error": "On oxides and halides with a U in our tests, it missed measured formation enthalpies by 0.03 eV per atom and volumes by 1% on average. Its competing phases and elements may have used any of our builds. Put on one zero, their energies agreed within 0.13 meV per atom in nine of ten, but about one magnetic run in fifty ended in another state."}, "notes": ["DFT took every step of the relaxation. No distortion of lower symmetry was looked for, except any that an order of spins or orbitals brings, so the crystal may be unstable against one.", "The hull is built from a list of measured and predicted phases of these elements, in the same method. Most of those were relaxed by a learned potential and then loosely by DFT, which in a few left the potential's cell as it was.", "The energies of the metals with a U, and of O₂, F₂ and Cl₂, each have a shift that is fitted to measured formation enthalpies.", "In our tests on fluorides of Cr and Co, the method favoured the metal's higher valence by about 0.2 eV per metal atom, which bears on the energy above the hull.", "The formation energy is relative to bcc Na, Ti's fitted energy, Cl₂'s fitted energy and F₂'s fitted energy.", "Our list of phases has no other structure of this formula, so none was compared.", "In our tests on five chlorides and bromides, the gap in r²SCAN with a U was up to 1.5 eV too narrow. We have tested no fluoride, whose gap may be several eV too narrow.", "r²SCAN+U can choose the wrong magnetic order, or give one to a crystal that really has none.", "A U can give moments to a compound with one d electron that really has none, as it does the metal SrVO₃, and VO₂, whose ions really pair."], "caution": "Some of these results are doubtful; see the notes after them.", "structure": {"cell": {"a": 11.839, "b": 5.925, "c": 6.746, "beta": 91.6}, "sites": [["Na", "4e", 0, 0.0893, 0.25], ["Ti", "4c", 0.25, 0.25, 0], ["Cl", "8f", 0.1715, 0.4248, 0.3039], ["F", "8f", 0.11, 0.1026, 0.9711]], "relaxed_in": "r²SCAN+U (U = 1.4 eV on Ti)", "before_relaxation": {"source": "a calculated one, made by putting other elements into a structure from the Materials Project or the Crystallography Open Database and relaxing it with the learned potential PET-OMat", "space_group": "C2/c", "cell": {"a": 12.052, "b": 5.911, "c": 6.878, "beta": 91.82}, "sites": [["Na", "4e", 0, 0.089, 0.25], ["Ti", "4c", 0.25, 0.25, 0], ["Cl", "8f", 0.1718, 0.4442, 0.2865], ["F", "8f", 0.112, 0.0968, 0.9766]]}}, "values": {"formation_energy_eV_per_atom": -2.726, "energy_above_hull_meV_per_atom": 39, "band_gap_eV": 2.39, "gap_is_direct": false, "least_direct_gap_eV": 2.45, "density_g_per_cm3": 2.52, "volume_Å3_per_atom": 19.71, "magnetic_order": "antiferromagnetic", "kind_of_order_is_decided_in_this_method": false, "net_moment_μB_per_formula_unit": 0.0, "dimensions_of_bonding": 3, "is_polar": false, "nearest_neighbours_Å": {"Ti–F": 1.88, "Na–F": 2.26, "Ti–Cl": 2.5}, "neighbours": {"Na": "4 F (2 at 2.26 and 2 at 2.32 Å) and 2 Cl at 2.86 Å", "Ti": "2 F at 1.88 Å (180° apart) and 4 Cl at 2.50 Å [TiF₂Cl₄ octahedron, angles 86 to 94°]", "Cl": "2 Ti at 2.50 Å (128° apart) and 1 Na at 2.86 Å", "F": "1 Ti at 1.88 Å and 2 Na at 2.26 and 2.32 Å"}, "shortest_distances_of_other_pairs_Å": {"Na–Na": 3.54, "Na–Ti": 3.58}, "lowest_mixture_of_other_formulas": [{"formula": "NaCl", "space_group": "Fm-3m", "share_of_atoms": 0.333, "formation_energy_eV_per_atom": -2.086, "structure_is_from": "the Materials Project"}, {"formula": "TiF3", "space_group": "C2/c", "share_of_atoms": 0.333, "formation_energy_eV_per_atom": -3.682, "structure_is_from": "the Materials Project"}, {"formula": "TiCl2F", "space_group": "Immm", "share_of_atoms": 0.333, "formation_energy_eV_per_atom": -2.527, "structure_is_from": "Alexandria"}], "energy_above_that_mixture_meV_per_atom": 39, "lower_form_from_a_second_start": {"space_group": "C2/c", "cell": {"a": 11.593, "b": 5.935, "c": 6.457, "beta": 104.88}, "sites": [["Na", "4e", 0, 0.1666, 0.25], ["Ti", "4c", 0.25, 0.25, 0], ["Cl", "8f", 0.1585, 0.5801, 0.1409], ["F", "8f", 0.1078, 0.0956, 0.9858]]}}, "notes_on_the_results": {"notes": ["A second start reached a lower form with another magnetic state, so the kind of order isn't decided.", "The lowest orders that were compared lie within 1 meV per magnetic atom of each other, so in this method the crystal would order only below about 10 K, if at all, unless other pairs of spins couple more strongly.", "Through its 2 Cl and 4 F, Na shares edges with 2 Na and 2 Ti, and corners with 4 Ti. Through its 4 Cl and 2 F, Ti shares edges with 2 Na, and corners with 4 Na and 4 Ti (Ti–Cl–Ti 128°).", "Started from a learned potential's guess instead, DFT relaxes the crystal into another form, with space group C2/c and 17.89 Å³ per atom, which is 13 meV per atom lower, and which the energy above the hull doesn't count. That form is ferromagnetic, with moments of up to 0.66 μB within atomic spheres.", "Neighbours in that form: Na has 4 F (2 at 2.31 and 2 at 2.40 Å) and 4 Cl (2 at 3.10 and 2 at 3.25 Å) [2 more Cl at 3.87 Å]. Ti has 2 F at 1.87 Å (180° apart) and 4 Cl (2 at 2.50 and 2 at 2.51 Å) [TiF₂Cl₄ octahedron, angles 84 to 96°]. Cl has 2 Ti at 2.50 and 2.51 Å (122° apart) and 2 Na at 3.10 and 3.25 Å. F has 1 Ti at 1.87 Å and 2 Na at 2.31 and 2.40 Å. The shortest Na–Ti distance is 3.70 Å and Na–Na 3.79 Å.", "The other values and the later notes are of the crystal, and not of that form.", "The magnetic order is undecided, since the lowest states are too close to rank with confidence.", "The gap depends on the order: in r²SCAN+U and on the same k-points, another state, with a net moment of 1.0 μB per formula unit, has a gap that is 0.19 eV narrower.", "Occupations of the d shells' natural orbitals, out of 1 for each spin, with U = 1.4 eV on Ti: Ti, majority 0.99, 0.23, 0.19, 0.11, 0.10 and minority 0.21, 0.19, 0.10, 0.09, 0.06.", "The electrons with a U may settle in several states, and this is the lowest that a search found in this cell.", "The band gap is indirect, from the zone-boundary point k = (1, 0, −0.5) to the zone-boundary point k = (0.5, 0.5, −0.5). The least direct gap lies at the zone-boundary point k = (0.5, 0.5, −0.5). Here k is in the reciprocal axes of the conventional cell."]}, "run_times": {"relaxation_and_ground_state": ["r²SCAN+U single point, 23 runs: from 6 s (12 atoms, 48 k-points, light settings) to 48 s (24 atoms, 24 k-points, spin-polarised, light settings) on 4 vCPUs (Intel Xeon), summing to 7.4 min.", "r²SCAN+U single point, 17 runs (spin-polarised): from 7 s (24 atoms, 24 k-points, light settings) to 49 s (24 atoms, 120 k-points) on 16 vCPUs, summing to 4.5 min.", "r²SCAN+U search for the lowest filling of the orbitals, 4 runs (12 atoms, spin-polarised, light settings): from 9 s to 34 s (both of those: 15 k-points) on 4 vCPUs (Intel Xeon), summing to 99 s.", "r²SCAN+U relaxation, 3 runs (12 atoms, spin-polarised): from 7 s (36 k-points, 4 steps) to 17 s (48 k-points, 7 steps) on 16 vCPUs (Intel Xeon), summing to 38 s.", "r²SCAN+U single point with band energies, 2 runs (12 atoms, 192 k-points, spin-polarised): 24 s (bands at 128 k-points) and 32 s (bands at 159 k-points) on 16 vCPUs (Intel Xeon).", "Together these used 2.2 vCPU-hours."]}}